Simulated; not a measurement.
{"molecule": "Se2", "what": "The cross section and rate for the ionisation of diselenium by electrons, with its polarisability, in the gas", "formula": "Se2", "smiles": "[Se][Se]", "about": "Each species is calculated as one molecule in vacuum, in its lowest form found. Molecules are chosen to fill series, and some have never been made.", "series": ["The ions of the elements' diatomic molecules, in the gas"], "method": {"structure": "The lowest form found of the neutral, a triplet, from starts that the learned potential OrbMol-v2 proposed. It was relaxed in ωB97X-D3(BJ), in PySCF.", "cross_section": "The binary-encounter-Bethe (BEB) model of Kim and Rudd (Phys. Rev. A 50, 3954), a formula with no fitted constant, on the binding and kinetic energies of Hartree–Fock orbitals from PySCF 2.15.1. Those are in def2-TZVP. The level with the largest share (94%) of the orbital that ωB97X-D3(BJ)'s ion lacks is moved to ωB97M-V's vertical ionisation energy, as is any that lies above that, and the others keep Hartree–Fock's energies, which are often too deep. The rates depend strongly on those levels, so they're rougher than the peak. It's the total over all the ions that a collision gives, but leaves out excitation followed by autoionisation. Orbitals of like energies are listed together. Atoms beyond Ne have that basis uncontracted, and SBKJC core potentials, after Huo and Kim (Chem. Phys. Lett. 319, 576). Ionisation from those cores is left out.", "on_G₀W₀'s_levels": "The same sum, on ωB97X-D3(BJ)'s orbitals in that basis, with their binding energies from PySCF's G₀W₀ (density-fitted, by analytic continuation), and with no level moved. Each estimates a band of the photoelectron spectrum, without spin–orbit coupling, though beyond about 20 eV a real band often breaks up into satellites. Levels that DFT puts deeper than 40 eV only keep DFT's energies, and are marked so. A level's make-up is Löwdin's, in the free atoms' orbitals. Each spin has levels of its own, which only roughly stand for the ion's multiplets.", "dipole_and_polarisability": "ωB97M-V without its VV10 term, in PySCF, with all electrons in x2c-TZVPPall and diffuse functions. The polarisability is the electronic part alone, from the dipole in small static fields."}, "checks_against_measurements": ["On 13 measured peak cross sections of main-group molecules (etchants, CO2 and halides of Si, Ga, Ge and Sn), BEB on Hartree–Fock's levels is off by a mean of 1.54 Å² (20.6%), and it misses the limits that were set beforehand (20% in values, 50% in their differences, and 85% of those with the right sign). Its mean signed error is -9.8%, and its largest is 3.71 Å². Its differences between related molecules are 38% off, and 10 of the 11 that are clearly not zero have the right sign. On those 13, BEB on G₀W₀'s levels is off by 22.7%, and misses the limits too. On 7 more (alcohols, oxides of nitrogen and C2H2), which are too few to judge, the two are off by 12.5% and 20.6%, or 16.1% and 19.5% with a rough value for SiMe4.", "The rates, and the cross sections away from the peak, aren't checked.", "On 240 measured photoelectron bands up to 20 eV, of 50 small closed-shell molecules with no metal (matched in order), G₀W₀ is off by a mean of 0.24 eV (1.6%) and at most 1.0 eV, which passes the limit of 3% that was set beforehand. On 58 measured first bands of closed shells, many with heavy atoms, G₀W₀ is off by a mean of 0.15 eV (1.3%) and at most 0.5 eV, which passes the limit of 3% that was set beforehand. Radicals' aren't checked.", "On 16 measured polarisabilities (of hydrides, halides, three metallocenes and OsO4), ωB97M-V is off by a mean of 0.31 Å³ (3.6%), which passes the limit of 6% that was set beforehand, as do its trends. It had no case like this one, so this counts as unchecked."], "vertical_ionisation_energy_eV": {"ωB97M-V": 8.96, "PBE0-D3(BJ)": 9.01, "r²SCAN-D4": 9.02, "B2GP-PLYP-D3(BJ)": 8.76, "CCSD(T)": 8.73}, "Hartree–Fock_orbitals_[binding_eV,kinetic_eV,electrons]": [[9.7, 17.7, 2, "moved to the ionisation energy"], [9.9, 12.8, 2], [12.2, 16.7, 1], [13.0, 14.5, 2], [13.0, 17.2, 1], [19.7, 13.6, 1], [23.3, 13.7, 1], [26.6, 10.3, 1], [28.4, 10.4, 1]], "BEB_cross_section_Å²": {"10 eV": 0.27, "12 eV": 1.18, "15 eV": 2.78, "20 eV": 4.94, "30 eV": 7.3, "50 eV": 8.6, "70 eV": 8.45, "100 eV": 7.7, "200 eV": 5.58, "500 eV": 3.05, "1000 eV": 1.79}, "its_peak": {"eV": 54, "Å²": 8.63}, "BEB_rate_coefficient_for_Maxwellian_electrons_m³_per_s": {"kT = 2 eV": {"value": 5.5e-16, "with_the_methods'_highest_and_lowest_ionisation_energies": [5.4e-16, 6e-16]}, "kT = 3 eV": {"value": 3.6e-15, "with_the_methods'_highest_and_lowest_ionisation_energies": [3.6e-15, 3.9e-15]}, "kT = 5 eV": {"value": 1.9e-14, "with_the_methods'_highest_and_lowest_ionisation_energies": [1.9e-14, 2e-14]}, "kT = 10 eV": {"value": 7.9e-14, "with_the_methods'_highest_and_lowest_ionisation_energies": [7.9e-14, 8.1e-14]}}, "on_G₀W₀'s_levels": {"G₀W₀_levels_[binding_eV,kinetic_eV,electrons,make-up]": [[9.0, 17.8, 2, "100% Se 4p"], [10.4, 13.5, 2, "98% Se 4p"], [11.9, 14.4, 2, "99% Se 4p"], [12.0, 17.0, 1, "85% Se 4p"], [12.7, 17.2, 1, "87% Se 4p"], [18.4, 13.9, 1, "86% Se 4s"], [20.0, 14.0, 1, "87% Se 4s"], [23.4, 10.5, 1, "87% Se 4s"], [24.2, 10.6, 1, "90% Se 4s"]], "BEB_cross_section_Å²": {"10 eV": 0.244, "12 eV": 1.02, "15 eV": 2.78, "20 eV": 5.01, "30 eV": 7.58, "50 eV": 8.95, "70 eV": 8.78, "100 eV": 8.0, "200 eV": 5.78, "500 eV": 3.15, "1000 eV": 1.85}, "its_peak": {"eV": 54, "Å²": 8.97}, "BEB_rate_coefficient_for_Maxwellian_electrons_m³_per_s": {"kT = 2 eV": 5.2e-16, "kT = 3 eV": 3.5e-15, "kT = 5 eV": 1.9e-14, "kT = 10 eV": 8.1e-14}, "agreement": "Its first level, at 8.97 eV, is 1% below ωB97M-V's vertical ionisation energy without its spin–orbit shift. Its peak is 4% above that on Hartree–Fock's levels, and its rate at kT = 3 eV is 3% below theirs."}, "in_ωB97M-V": {"dipole_moment_D": 0.0, "mean_polarisability_Å³": 8.44}, "atoms_in_ωB97X-D3(BJ)_Å": "Se 0.000 0.000 0.000; Se -2.144 0.037 -0.011", "run_times": ["ωB97X-D3(BJ) relaxations of a neutral species, with its vibrations, and its single points in four functionals and with spin–orbit coupling, and its ions at that structure, its Hartree–Fock orbitals and its dipole in small fields, in PySCF (2 atoms): 160 s on 4 vCPUs (AMD EPYC).", "ωB97X-D3(BJ) single points of a neutral and its cation, with the neutral's Hartree–Fock orbitals and G0W0 levels, in PySCF (2 atoms): 23 s on 4 vCPUs (AMD EPYC)."]}